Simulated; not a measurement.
{"formula": "MnFe2", "space_group": "Cmcm", "property": "electric field gradients and quadrupole couplings", "method": {"name": "r²SCAN", "program": "dft", "known_error": "In our tests on 74 crystals, none a known magnet or with a U, 83 quadrupole couplings lay typically 10% from the measured ones, but small ones can be far off, and in four salts with nearly degenerate d orbitals Fe's Mössbauer splittings were mostly 1.6 to 3 times too large."}, "notes": ["The gradients are for atoms at rest. Vzz is the tensor's principal value of largest size. A coupling is the size of eQVzz/h, for the isotope's tabulated quadrupole moment Q (Stone, IAEA, INDC(NDS)-0833, 2021). A site's number counts its element's sites in the structure's order.", "The gradients are those of the magnetic state, whose order, uneven filling of the orbitals or slight distortion can give a site a gradient or an asymmetry that the structure's symmetry forbids. Where it makes a site's atoms differ, the largest is given. An NQR line leaves out the hyperfine field of that order, which would split it.", "The remaining notes are on the crystal's structure and ground state.", "r²SCAN puts the magnetic metals Cr, Fe and Co too low in energy beside many of their compounds, so one that has been made can seem unstable, most of all where that element is among its competing phases.", "r²SCAN can give a metal moments that are too large, or that the real one lacks, and can choose the wrong order.", "r²SCAN's large moments on Mn made several metals' volumes over 5% too large in our tests."], "caution": "Some of these results are doubtful; see the notes after them.", "values": {"sites": {"Mn": {"Vzz_1e21_V_per_m2": -0.59, "asymmetry": 0.57, "Vzz_axis": "along b", "isotope": "55Mn", "quadrupole_coupling_size_MHz": 4.69, "highest_NQR_line_MHz": 1.33}, "Fe1": {"Vzz_1e21_V_per_m2": 0.73, "asymmetry": 0.44}, "Fe2": {"Vzz_1e21_V_per_m2": -1.1, "asymmetry": 0.29}}}, "structure": {"cell": {"a": 3.711, "b": 11.027, "c": 3.758}, "sites": [["Mn", "4c", 0, 0.0813, 0.25], ["Fe", "4c", 0, 0.4055, 0.25], ["Fe", "4c", 0, 0.7498, 0.25]], "relaxed_in": "r²SCAN", "starting_structure": "a calculated one from the Alexandria database"}, "ground_state": {"method": "r²SCAN", "program": "dft", "energy_above_hull_meV_per_atom": 98, "magnetic_order": "antiferromagnetic"}, "notes_on_the_results": {"notes": ["By Löwdin's projections, Mn's d orbitals hold 5.71 electrons, and dxy + dx²−y² − (dxz + dyz)/2 − dz² is +0.02, with z along the axis of Vzz. These counts move charge from anions to cations, so they compare only between sites with like neighbours, and to about 0.03 electron. A positive imbalance makes Vzz more positive, but uneven p orbitals, which aren't counted, often outweigh it.", "At Fe1 and Fe2, a coarser mesh of k-points may change the gradient by up to a quarter, or by 0.04 × 10²¹ V/m² where it is small."]}, "run_times": {"this_property": ["r²SCAN single point with electric field gradients, 2 runs (12 atoms, spin-polarised): 50 s (616 k-points) and 1.8 min (1,152 k-points) on 16 vCPUs (AMD EPYC).", "r²SCAN single point (12 atoms, 576 k-points, spin-polarised): 71 s on 16 vCPUs (AMD EPYC).", "Together these used 61 vCPU-minutes."]}}